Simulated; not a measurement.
{"formula": "TeO2", "space_group": "P4_12_12", "property": "point defect", "of": {"defect": "O vacancy"}, "method": {"name": "DD-RSH-CAM supercell at one k-point, with the atoms relaxed from where r²SCAN left them after a search in PBEsol, and corrected for its size, with r²SCAN's changes of energy in a larger supercell of 96 atoms", "program": "VASP 6.6.1, with our DFT code for the band gap and the permittivities, and pydefect 0.10.1 for the correction", "known_error": "Seven anion vacancies' levels were 0.2 eV from measured ones on average; those tests had no larger supercell and no relaxation in the hybrid."}, "notes": ["Charges from +2 to −4 were calculated, in a supercell of 48 atoms whose images lie 9.7 Å apart. There, at one mean-value k-point, away from Γ, VASP relaxed 20 defect structures with PBEsol, and then, with r²SCAN, the best at each charge that the defect held. A relaxation stops, often at its first step in the second functional, once it is predicted to gain under 4 meV more in the first or 8 meV in the second, and that gain is counted. One that runs out of steps may have up to 50 meV left. The size correction (after Kumagai and Oba) uses a static permittivity of 20 to 24 by axis.", "The study in r²SCAN has these doubts. A charge more negative than −2 would be unusual for this defect, and isn't counted. Its last electrons may be trapped on the host's atoms beside it. Whether a charge more negative than 0 is stable isn't known, since that turns on an energy that this method can't give. The hybrid started only from its structures, so a level beside a charge of −4 isn't settled here either.", "Only the nearest neighbours are listed, so longer bonds may be left out.", "In our tests on nine oxides of Zn, Cd or main-group metals, DD-RSH-CAM's gap was always wider than the measured one, by 0.7 eV on average. So this gap may be too wide, and levels may lie nearer one edge or both than is given.", "The remaining notes are on the crystal's structure and ground state.", "The gap in r²SCAN is typically 20 to 30% too narrow, by our tests."], "caution": "Some of these results are doubtful; see the notes after them.", "structure": {"cell": {"a": 4.845, "c": 7.704}, "sites": [["Te", "4a", 0.0299, 0.0299, 0], ["O", "8b", 0.1388, 0.262, 0.184]], "relaxed_in": "r²SCAN", "starting_structure": "a measured one from the Crystallography Open Database"}, "values": {"host_band_gap_eV": 4.94, "stable_charges": [2, 0], "further_charges_may_be_stable": true, "transition_levels": [{"charges": "+2/0", "above_valence_band_eV": 2.28, "below_conduction_band_eV": 2.66}]}, "ground_state": {"method": "r²SCAN", "program": "our DFT code", "energy_above_hull_meV_per_atom": 0, "magnetic_order": "none"}, "notes_on_the_results": {"notes": ["VASP then relaxed the perfect cell and seven of the defect's structures in DD-RSH-CAM, on the same lattice. The perfect cell's atoms moved by up to 0.05 Å, which gained 0.70 eV, and the defect's structures were given the same moves beforehand. The valence-band top is the perfect cell's highest level, moved by r²SCAN's step from its k-point to the true top. The gap of 4.94 eV is DD-RSH-CAM's by our DFT code on r²SCAN's structure, plus the 0.03 eV by which relaxing widened it at the cell's k-point. These values leave out spin–orbit coupling, which narrows the ground state's gap by 0.09 eV. DD-RSH-CAM's share of exact exchange falls from 100% at short range to 20% at long range, which is the inverse of the crystal's electronic permittivity, and is half way between at 0.4 Å.", "With r²SCAN, VASP also relaxed the states that are stable or nearly so in a larger supercell, of 96 atoms whose images lie 12.4 Å apart, and corrected them likewise. That changed their energies by 0.00 eV at +2, +0.08 eV at +1, +0.05 eV at 0, +0.08 eV at −1, +0.15 eV at −2, +0.09 eV at −3 and +0.08 eV at −4. DD-RSH-CAM wasn't run in that cell, and its energies at those charges are given the same changes.", "As the Fermi level rises through the gap, the defect's charge seems to go from +2 to 0, then −4. (+2/0) lies 2.28 eV above the valence-band top and 2.66 eV below the conduction-band bottom. It takes more than one electron at once (negative U), and there the charge +1 lies 0.12 eV higher. (0/−4) isn't settled, and came out 3.50 eV above the valence-band top and 1.43 eV below the conduction-band bottom. It takes more than one electron at once (negative U), and there the charge −1 lies 0.41 eV higher, −2 lies 0.13 eV higher and −3 lies 0.48 eV higher.", "Counting from the valence-band top, the study from r²SCAN's energies, in HSE06's gap of 4.2 eV, has (+2/0) at 1.87 eV; (0/−4) at 3.08 eV. That puts (+2/0) 2.29 eV and (0/−4) 1.08 eV below HSE06's conduction-band bottom. Not all of that study's levels are settled.", "At a charge of +2, its 2 nearest Te (at first 1.85 to 2.09 Å away) move by 0.2 to 0.7 Å outwards. At a charge of 0, its 2 nearest Te (at first 1.85 to 2.09 Å away) move by up to 0.1 Å outwards and 0.2 Å inwards. At a charge of −4, one Te atom nearby moves 1.5 Å towards the site, and then has 1 O at 2.34 Å and 1 Te at 2.69 Å.", "At a charge of −2 it can rearrange, but the best such structure that was found misses being stable by 0.13 eV where it comes nearest: one Te atom nearby moves 1.1 Å towards the site, and then has 2 O at 1.93 to 2.05 Å.", "The defect's own relaxation in DD-RSH-CAM gained 0.13 eV at +2, 0.02 eV at +1, 0.03 eV at 0, 0.03 eV at −1, 0.06 eV at −2, 0.06 eV at −3 and 0.09 eV at −4.", "The following capture's numbers are only for information, and aren't settled, since one of its two states isn't counted as stable. At a charge of +2 the defect can capture an electron from the conduction-band bottom, which frees 2.53 eV. The atoms then move, by 9.7 amu^½ Å in mass-weighted distance, and give 1.73 eV to phonons, so the emission peaks at 0.80 eV. Of that relaxation, 0.18 eV is the correction for the cell's size, mostly for the ions' polarisation beyond it. The motion and its forces are only those within the cell. By the forces that set off that motion, the phonons' mean energy is 30 meV, and so the Huang–Rhys factor is 57. That makes the band 0.54 eV wide at half its height in the cold, and 0.74 eV at 300 K. The two states' parabolas cross 0.09 eV up, which is the classical barrier to capture without light. Any error in DD-RSH-CAM's gap passes into these energies. This capture is at the level (+2/+1), 2.40 eV above the valence-band top and 2.53 eV below the conduction-band bottom. That isn't among the levels above, since the state at a charge of +1 misses being stable by 0.12 eV where it comes nearest. In that state, with one unpaired electron and 68% of the atoms' spin on one Te, its 2 nearest Te (at first 1.85 to 2.09 Å away) move by up to 0.2 Å outwards and 0.1 Å inwards.", "Another form of this crystal is 1 meV per atom lower, so this one may be unstable to a distortion that this supercell can't hold."]}, "run_times": {"this_property": ["Our DFT code, r²SCAN DFPT permittivity and Born charges with their ground state (12 atoms, 75 k-points, 75-point k-mesh for the density and further k-points of its own for the field's response): 7 s on 16 vCPUs (AMD EPYC).", "Our DFT code, RPA@r²SCAN dielectric matrix at one q-point with its ground state (12 atoms, 4 k-points, 754 empty bands, 150 eV screening cutoff): 12 s on 16 vCPUs (AMD EPYC).", "Our DFT code, DD-RSH-CAM single point (12 atoms, 32 k-points): 20 s on 16 vCPUs (AMD EPYC).", "Our DFT code, DD-RSH-CAM's screened stand-in single point with band energies (12 atoms, 32 k-points, bands at 2 k-points): 33 s on 16 vCPUs (AMD EPYC).", "Our DFT code, r²SCAN single point (12 atoms, 75 k-points): 4 s on 4 vCPUs (AMD EPYC).", "Our DFT code, HSE06 single point with band energies (12 atoms, 32 k-points, bands at 2 k-points): 31 s on 16 vCPUs (Intel Xeon).", "Our DFT code, r²SCAN single point with band energies (12 atoms, 108 k-points, bands at 4 k-points): 9 s on 4 vCPUs (Intel Xeon).", "Our DFT code, r²SCAN DFPT Γ-point phonons, permittivity and Born charges with their ground state (12 atoms, 75 k-points, 75-point k-mesh for the density and further k-points of its own for the field's response): 18 s on 16 vCPUs (AMD EPYC).", "pydefect, finite-size charge corrections, 36 runs: 1 to 3 s each on 4 vCPUs (AMD EPYC), summing to 75 s.", "Its runs, timed or not, include those on the perfect crystal, and the semilocal search for the defect's structures."]}}